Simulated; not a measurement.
{"step": "CH3CCH* → CH3C* + CH*", "face": "Mo₃Si(110)", "about": "Part of a network of reactions for the thermal atomic layer deposition of Mo3Si on itself. The slab was cut from the crystal at rev-vdW-DF2's lattice (a = 4.891 Å), and is 6.7 Å thick, with its lowest 44% of atoms held and Si outermost. In rev-vdW-DF2 it had the lowest surface energy of 15 endings of 5 low-index faces that aren't polar, each in its smallest cell, at chemical potentials midway between those of the film's equilibria with its two neighbouring solids. In rev-vdW-DF2's tests of this slab with Cl, CO and an adatom, a finer k-mesh than the energies' moved an energy of adsorption by up to 0.008 eV (0.5%), a wider cell (where the site was the same) by 0.005 eV (0.3%), and more held layers by 0.05 eV (3.1%), where the percentages are of those energies' mean size.", "method": "Plane-wave PAW DFT in our DFT code. rev-vdW-DF2 made the structures and vibrations, from starts that learned potentials proposed, and r²SCAN+rVV10, optB88-vdW and RPBE are single points on those structures. optB88-vdW is close kin to rev-vdW-DF2, so their agreement shows little, and RPBE has no dispersion, so it binds large fragments too weakly. A star marks what is adsorbed. Each fragment is alone in its cell on a clean face, where a film that grows is crowded and rough. Energies are electronic, with no zero-point energy unless they say so. The slab is Mo48Si24, with its lowest 32 atoms held, in a cell of 1.35 nm² by 22.5 Å, with a dipole correction. Its k-mesh is 2×2 shifted for structures and 3×3 shifted for energies, which are extrapolated from a Gaussian smearing of 0.2 eV. Each energy had a search for lower electronic states. rev-vdW-DF2's also tested for a magnet, and the other methods have spin only where it found one. Wavenumbers are with the slab held still, so by the reduced mass the stretch of a bond to one of its atoms is too low, by up to about half where that atom is much the lighter. Reactants and products are each at their lowest found, and apart, from runs that aren't among those timed here. Free molecules and solids were relaxed in rev-vdW-DF2 too, in cells and meshes of their own, and each method has one cutoff for them and the slab. Atoms count as bonded within 1.22 times the sum of their covalent radii plus 0.1 Å, and hollows of different stacking aren't told apart.", "search": "The learned potential PET-MAD began 18 scans and 40 guesses with the bonds half made, and refined the lowest, which it also tried at 24 other places. Another learned potential climbed from 32 copies of the lowest tops. DFT tried 1 of the lowest paths, and a lower one may exist. Moves between sites and conformers are taken to be faster than the step. One calculator jumped between all these structures, which is the likely cause of any warning on its trajectory's energy.", "known_errors": ["Against 15 barriers of small molecules on Ru, Rh, Ir and NiAl, derived from measurements (three are those of functionals that match molecular beams, one of them RPBE), the mean absolute error was 0.41 eV (46% of the mean size) in rev-vdW-DF2, 0.50 (55%) in r²SCAN+rVV10, 0.35 (39%) in optB88-vdW and 0.16 (18%) in RPBE. On average rev-vdW-DF2 put the 7 from the gas 0.56 eV (77%) too low, the 5 splittings on the surface 0.29 eV (31%) too low and the 3 recombinations 0.28 eV (22%) too high. In rev-vdW-DF2, 29 differences between them of over 0.2 eV (0.87 on average) were 58% off, and 86% had the right sign. So rev-vdW-DF2 missed our pass mark (0.2 eV and 25%, with differences under 50% off and 85% right in sign). RPBE met it. Trends between faces are barely tested. No measured case had a halogen, a precursor or a large ligand, or was on Mo or a silicide.", "A random 162 steps were searched again on PET-MAD alone, about three times as hard and from another seed. In rev-vdW-DF2 its top was over 0.1 eV lower (about 14% of a typical barrier) in 24, and that much higher in 11. Only 10 of the lower ones were converged saddles that lead to the products, and those were at most 0.5 eV lower.", "As a test of the program alone, VASP made r²SCAN+rVV10 single points on the same structures for 1099 steps of smaller fragments without spin. Its barriers differed from our DFT code's by a mean 0.004 eV (0.6% of their mean size), and by at most 0.03."], "outcome": "The top is a saddle that was converged on DFT's forces, with a negative curvature along its mode. DFT relaxations from its two sides gave the structures before and after it. Those could stop at 0.05 eV/Å, so either may be a shelf and no true minimum.", "top_above_the_reactants_eV": {"rev-vdW-DF2": 1.05, "r²SCAN+rVV10": 1.15, "optB88-vdW": 1.11, "RPBE": 1.14, "range": "0.10 eV, 9% of their mean size (0.10 eV without RPBE)"}, "top_above_the_free_molecule_eV": {"rev-vdW-DF2": -1.16, "r²SCAN+rVV10": -1.15, "optB88-vdW": -1.03, "RPBE": -0.24, "range": "0.92 eV, 103% of their mean size (0.13 eV without RPBE)", "signs": "agree"}, "reaction_energy_eV": {"rev-vdW-DF2": 0.47, "r²SCAN+rVV10": 0.55, "optB88-vdW": 0.49, "RPBE": 0.52, "range": "0.08 eV, 16% of their mean size (0.08 eV without RPBE)", "signs": "agree"}, "rates": {"about": "By transition-state theory, at kT/h over the highest in free energy of the top and the two sides, with no tunnelling, diffusion or count of equivalent paths. Where two fragments meet, a constant is per site, and is to be multiplied by both coverages. The adsorbate's atoms vibrate harmonically on a rigid slab, with imaginary modes and those under 50 cm⁻¹ raised to that, which understates the entropy of what is loosely bound.", "°C": [200, 300, 400], "forward": {"rev-vdW-DF2_zero_point_change_to_the_top_eV": -0.09, "rev-vdW-DF2_prefactor_over_the_top_at_300_°C_per_s": "1.3e+13", "log10_rate_constant_per_s": {"rev-vdW-DF2": [2.8, 4.6, 6.0], "r²SCAN+rVV10": [1.7, 3.8, 5.2], "optB88-vdW": [2.2, 4.2, 5.6], "RPBE": [1.8, 3.8, 5.3], "range": [1.1, 0.8, 0.8], "range_without_RPBE": [1.1, 0.8, 0.8]}}, "backward": {"rev-vdW-DF2_zero_point_change_to_the_top_eV": 0.0, "rev-vdW-DF2_prefactor_over_the_top_at_300_°C_per_s": "6.5e+12", "log10_rate_constant_per_s": {"rev-vdW-DF2": [6.6, 7.7, 8.5], "r²SCAN+rVV10": [6.4, 7.5, 8.3], "optB88-vdW": [6.2, 7.4, 8.2], "RPBE": [6.1, 7.3, 8.1], "range": [0.5, 0.4, 0.4], "range_without_RPBE": [0.4, 0.3, 0.3]}}, "from_the_gas": {"about": "Of an ideal gas that is trapped at every collision, and then either leaves or takes this step, on 15 sites a nm².", "collisions_per_site_and_s_at_10_Pa": [13000.0, 12000.0, 11000.0], "log10_chance_per_collision": {"rev-vdW-DF2": [0.0, 0.0, 0.0], "r²SCAN+rVV10": [0.0, 0.0, 0.0], "optB88-vdW": [0.0, 0.0, 0.0], "RPBE": [-1.7, -2.1, -2.3], "range": [1.7, 2.1, 2.3], "range_without_RPBE": [0.0, 0.0, 0.0]}}}, "in_rev-vdW-DF2": {"apart": {"CH3CCH*": "C to 2 Mo; C to 1 Mo and 1 Si", "CH*": "C to 2 Mo and 1 Si", "CH3C*": "C to 2 Mo and 1 Si"}, "along_the_path": {"before": {"eV_against_the_top_on_the_structures_mesh": -0.73, "parting_C1–C3_Å": 1.48, "bonded": "C to 2 Mo and 1 Si (×2)"}, "top": {"eV_against_the_top_on_the_structures_mesh": 0.0, "parting_C1–C3_Å": 2.17, "bonded": "C to 2 Mo and 1 Si (×2)"}, "after": {"eV_against_the_top_on_the_structures_mesh": -0.6, "parting_C1–C3_Å": 2.91, "bonded": "C to 2 Mo and 1 Si (×2)"}}, "at_the_top": {"bonds_to_the_slab_Å": {"C1–Si(s)": [1.97], "C1–Mo(s)": [2.08, 2.25], "C3–Si(s)": [2.05], "C3–Mo(s)": [2.09, 2.24]}, "own_bonds_Å": {"C1–H2": 1.09, "C3–C4": 1.51, "C4–H5": 1.1, "C4–H6": 1.1, "C4–H7": 1.1}, "bader_charge_e": -1.8, "bader_charges_e": {"C1": -1.06, "H2": 0.07, "C3": -0.9, "C4": 0.05, "H5": 0.02, "H6": 0.02, "H7": 0.01}, "work_function_eV": {"clean": 4.7, "with_it": 4.41}, "d_band_centre_of_the_bonded_atoms_when_clean_eV": -0.28, "largest_move_of_a_slab_atom_Å": 0.2, "wavenumbers_cm-1": "279i 105 160 172 233 318 323 410 606 731 845 970 995 1079 1345 1410 1420 2914 2972 2981 3063", "structure_Å": "C1 0.00 0.00 0.95; H2 0.01 0.17 2.03; C3 1.82 -1.19 0.99; C4 2.10 -1.22 2.47; H5 1.59 -2.06 2.97; H6 3.18 -1.36 2.62; H7 1.81 -0.29 2.99; Mo(s) -1.39 0.30 -0.57; Mo(s) 1.67 0.51 -0.46; Si(s) 0.07 -1.76 0.08; Mo(s) 2.49 -2.43 -0.56"}}, "notes": ["No barrier was sought between the gas and its adsorbed state."], "run_times": ["a search for a fragment's poses with the learned potential PET-MAD (79 atoms): 569 s on 16 vCPUs (Intel Xeon).", "a search for a step's saddles with the learned potential PET-MAD (79 atoms): 349 s on 16 vCPUs (AMD EPYC).", "rev-vdW-DF2 search for a saddle and its ends in our DFT code, with the learned potential PET-MAD choosing the steps (79 atoms): 564 s on 16 vCPUs (AMD EPYC).", "rev-vdW-DF2 relaxation of a slab in our DFT code (72 atoms): 31 s on 16 vCPUs (AMD EPYC).", "rev-vdW-DF2 single point on a slab in our DFT code, with a search for lower electronic states, 3 runs (72 to 79 atoms): 19 to 368 s each on 16 vCPUs (AMD EPYC, Intel Xeon).", "r²SCAN+rVV10 single point on a slab in our DFT code, with a search for lower electronic states, 2 runs (72 to 79 atoms): 95 to 197 s each on 16 vCPUs (AMD EPYC, Intel Xeon).", "optB88-vdW single point on a slab in our DFT code, with a search for lower electronic states, 2 runs (72 to 79 atoms): 30 to 61 s each on 16 vCPUs (AMD EPYC).", "RPBE single point on a slab in our DFT code, with a search for lower electronic states, 2 runs (72 to 79 atoms): 39 to 59 s each on 16 vCPUs (AMD EPYC, Intel Xeon).", "searches for saddles and their ends with a learned potential, and not DFT (79 atoms): 5 s on one shared H100.", "rev-vdW-DF2 force constants of an adsorbate by finite differences in our DFT code, 2 runs (79 atoms): 493 to 688 s each on 16 vCPUs (Intel Xeon)."]}